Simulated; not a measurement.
{"material": "amorphous SiO₂/largely crystalline HfO₂ with an oxide layer of 75% Li and 25% Dy", "family": "dipole layers between amorphous silica and largely crystalline hafnia", "design": {"dopant": "Li", "codopant": "Dy", "share": 25}, "added_cations_1e14_per_cm2": {"Dy": 1.81, "Li": 5.44}, "method": "Learned potentials made this structure. NEP89 quenched the two films, and PET-MAD relaxed them, and then, with every mass set to 25 u, melted the middle of the stack at 5000 K, held it at 3200 K for 4.5 ps, cooled it to 1400 K in 9 ps and then to 100 K, and relaxed it. r²SCAN in our DFT code at 500 eV (PAW, Γ point, dipole correction) then relaxed it for up to 12 steps, towards 0.12 eV/Å. Atoms tagged 0 stayed where the potentials put them, and those tagged 2 moved as one body. The undoped stacks' and crystalline oxides' values were calculated beforehand in our DFT code, with the same PAW files. A threshold shift is the vacuum step of a blank, which is the same stack with a layer of HfO₂, less this stack's. The learned potential is poor for open 4f shells, so it melted Y in place of Dy, and only the DFT relaxation tells the two apart. There Dy is trivalent, with its 4f electrons held in the core, so their levels are left out of the gap.", "check_against_measurements": "This method missed its check: for six elements, differences between mean shifts were 0.32 V off, where 0.25 was allowed and predicting no change gives 0.44. That supports a large change's direction, and not its size. The other quantities are unchecked. Measured with Dy alone, in other stacks: about −0.25 V from a 1 nm cap, of which an unknown share reached the interface (Van Elshocht et al., Journal of Vacuum Science and Technology B 27, 209, 2009). No measured shift was compared for Li.", "limits": "There is no silicon channel, gate metal or fixed charge, and the layer was put at the interface by hand. The potentials have no explicit long-range electrostatics. PET-MAD's energies favour large dipoles more than r²SCAN's do, so it probably exaggerates differences between layers. The slab's free faces can set its gap. The melt's height is fixed by an assumed volume for each oxide, which the added thickness mostly repeats.", "note": "This is one small glass. Its step scatters from glass to glass by 0.6 to 1.2 V, depending on the layer, so only the mean of many is a prediction. A state's shares are as our DFT code divides it among the atoms, and another division would give other shares.", "caution": "Some of these results are doubtful; see the notes after them.", "zero_of_the_shifts": "The blank only adds HfO₂ to HfO₂, which should shift nothing, yet its vacuum step lies 0.26 ± 0.05 V from that of the stack with no layer, for an unknown cause. So the zero of these shifts is unsure by about that much, and those from the blank were mostly more negative than the measured ones.", "threshold_shift_of_all_cells_V": {"mean": -0.707, "standard_error": 0.075, "cells": 128, "mean_from_the_stack_with_no_layer": -0.443}, "r2SCAN": {"vacuum_step_hafnia_less_silica_eV": 0.313, "slab_gap_eV": 3.975, "highest_filled_state_shares": {"O": 0.94, "Si": 0.0, "Hf": 0.04, "Li": 0.02, "Dy": 0.0}, "lowest_empty_state_shares": {"O": 0.68, "Si": 0.29, "Hf": 0.01, "Li": 0.02, "Dy": 0.0}, "threshold_shift_V": -2.003, "largest_force_left_eV_per_angstrom": 1.054, "dopants": {"Dy": {"effective_coordination_number": 5.37, "oxygen_bond_angstrom": 2.24, "share_of_its_oxygens_on_Si": 0.09, "share_of_its_oxygens_on_Hf": 0.91}, "Li": {"effective_coordination_number": 3.42, "oxygen_bond_angstrom": 2.052, "share_of_its_oxygens_on_Si": 0.44, "share_of_its_oxygens_on_Hf": 0.64}}, "Si_O_Si_bridges": 45, "oxygens_on_one_Si": 6, "O_O_bonds": 0}, "structure_from_the_learned_potentials": {"cell_angstrom": [10.5, 10.5, 28.0], "elements": "O O O O O O O O O Si O O Si Si O Si Si Si O O O O O O O Si O O O O O Si O O O O O O O O O O Si Si Si O Si O O O Si O O O Si Si O O Si Si Si O Si O Si Si O O Si O Si Si O Hf O O O O O O O Hf Hf O O O Hf Hf O Hf O O O Hf Hf O Hf O O O Hf O O O O O O Hf O O O O Hf O O Hf O Hf Hf O O O O Hf O Hf O O O O O Hf O Hf Hf O Hf Hf O Hf O Hf O O O Li Dy Li O Li O O Dy Li Li O Li O", "tags": "10010001001010111010110111011000110111100011001000000010111011111011000022212112122111212112221111111212121121222111112212211211122222122122212211111111111111", "positions_angstrom": [[2.394, 2.54, 10.436], [7.977, 2.748, 6.945], [0.426, 9.484, 7.528], [2.655, 6.509, 11.907], [2.584, 2.646, 5.818], [4.185, 0.449, 6.279], [9.515, 9.741, 5.341], [1.432, 5.688, 9.832], [2.039, 4.202, 7.844], [7.746, 1.691, 8.141], [10.318, 9.778, 12.28], [6.371, 1.012, 7.684], [2.296, 1.181, 9.574], [0.568, 9.525, 5.901], [8.237, 3.271, 14.086], [5.435, 5.471, 9.688], [1.287, 5.764, 11.436], [9.56, 9.828, 8.315], [6.094, 10.179, 10.398], [1.297, 8.131, 5.404], [8.593, 6.161, 10.209], [3.639, 0.335, 9.852], [8.597, 4.931, 5.704], [8.242, 8.162, 12.136], [7.46, 1.98, 9.713], [2.112, 2.858, 12.028], [0.085, 3.268, 6.316], [8.072, 5.606, 12.785], [6.063, 6.904, 9.987], [8.351, 9.051, 7.56], [9.152, 0.88, 8.145], [5.559, 10.349, 6.937], [3.61, 3.272, 12.648], [10.443, 6.545, 11.927], [2.138, 6.81, 7.58], [0.948, 0.502, 10.129], [9.684, 9.222, 9.8], [5.79, 2.002, 11.698], [1.471, 1.883, 13.064], [9.245, 4.48, 8.288], [2.243, 1.184, 7.97], [7.773, 6.522, 7.655], [8.822, 6.608, 11.777], [2.916, 8.112, 11.695], [9.147, 3.828, 6.78], [1.614, 5.299, 5.521], [5.144, 3.443, 12.104], [8.038, 7.598, 5.318], [1.598, 0.23, 5.568], [6.657, 4.666, 8.915], [1.607, 3.85, 6.326], [4.051, 5.562, 8.838], [10.165, 6.702, 6.684], [6.602, 9.758, 5.797], [6.832, 1.064, 10.907], [1.216, 6.734, 6.244], [1.294, 4.289, 12.098], [3.155, 8.716, 13.108], [4.707, 9.666, 9.74], [2.69, 1.112, 6.401], [7.341, 4.621, 13.924], [1.639, 8.604, 10.806], [8.718, 9.72, 12.643], [4.181, 8.447, 10.666], [0.424, 9.636, 10.799], [8.066, 5.465, 8.835], [5.061, 4.486, 10.9], [8.017, 0.396, 11.747], [8.619, 6.443, 6.282], [5.19, 9.317, 8.169], [2.451, 5.576, 8.592], [8.099, 9.102, 5.948], [5.742, 3.924, 20.864], [4.273, 7.425, 22.252], [2.977, 2.178, 22.627], [7.033, 7.687, 16.883], [5.419, 9.175, 22.677], [8.506, 10.209, 14.134], [4.493, 8.007, 16.977], [8.272, 3.926, 20.674], [2.03, 3.831, 16.942], [6.859, 5.675, 21.155], [1.608, 2.178, 21.152], [10.006, 1.956, 15.68], [7.487, 5.632, 18.875], [9.844, 7.062, 17.31], [1.61, 9.177, 21.15], [6.012, 9.466, 16.396], [0.17, 2.175, 22.678], [5.444, 2.183, 16.821], [6.938, 5.442, 15.236], [2.978, 9.18, 22.624], [2.976, 5.681, 22.626], [4.272, 0.425, 22.254], [8.155, 3.7, 18.449], [9.527, 2.014, 18.628], [5.511, 6.262, 16.429], [4.252, 2.3, 18.536], [1.789, 2.294, 19.084], [7.334, 2.972, 16.718], [0.499, 2.459, 17.329], [3.023, 7.427, 20.667], [4.719, 0.172, 17.482], [5.417, 5.674, 22.677], [2.093, 9.26, 18.925], [8.227, 5.678, 22.631], [6.959, 1.987, 19.054], [8.107, 1.467, 15.191], [0.492, 3.927, 20.865], [6.969, 9.321, 19.034], [0.494, 7.427, 20.864], [0.171, 9.176, 22.677], [9.523, 7.426, 22.257], [4.018, 6.148, 15.019], [1.883, 9.452, 15.297], [8.274, 7.544, 18.448], [4.747, 5.088, 17.825], [2.911, 0.587, 18.517], [4.271, 3.924, 22.255], [8.273, 0.426, 20.673], [9.873, 4.264, 17.618], [8.229, 2.178, 22.632], [8.274, 7.425, 20.673], [3.352, 8.168, 15.13], [1.827, 5.57, 18.943], [6.86, 2.177, 21.157], [0.792, 5.01, 15.091], [9.61, 9.205, 18.664], [5.254, 8.851, 14.751], [3.022, 0.427, 20.668], [5.744, 0.427, 20.865], [9.525, 0.425, 22.256], [0.494, 0.426, 20.861], [1.608, 5.678, 21.151], [8.49, 0.3, 18.645], [5.419, 2.175, 22.682], [6.86, 9.176, 21.154], [3.215, 4.065, 18.586], [5.746, 7.425, 20.864], [9.522, 3.926, 22.259], [8.228, 9.179, 22.63], [0.776, 5.678, 16.971], [3.02, 3.927, 20.67], [0.17, 5.677, 22.68], [5.924, 4.132, 13.292], [6.139, 7.983, 11.505], [2.865, 4.326, 14.725], [5.731, 0.459, 19.05], [2.009, 7.22, 16.628], [6.754, 7.935, 8.586], [6.112, 0.942, 15.374], [4.3, 3.14, 15.684], [0.771, 8.976, 17.108], [3.087, 7.529, 18.572], [1.404, 0.285, 14.055], [7.939, 0.044, 16.763], [10.162, 3.569, 14.412], [1.465, 0.684, 17.178]]}, "structure_after_r2SCAN": {"cell_angstrom": [10.5, 10.5, 28.0], "elements": "O O O O O O O O O Si O O Si Si O Si Si Si O O O O O O O Si O O O O O Si O O O O O O O O O O Si Si Si O Si O O O Si O O O Si Si O O Si Si Si O Si O Si Si O O Si O Si Si O Hf O O O O O O O Hf Hf O O O Hf Hf O Hf O O O Hf Hf O Hf O O O Hf O O O O O O Hf O O O O Hf O O Hf O Hf Hf O O O O Hf O Hf O O O O O Hf O Hf Hf O Hf Hf O Hf O Hf O O O Li Dy Li O Li O O Dy Li Li O Li O", "tags": "10010001001010111010110111011000110111100011001000000010111011111011000022212112122111212112221111111212121121222111112212211211122222122122212211111111111111", "positions_angstrom": [[2.543, 2.618, 10.375], [7.977, 2.748, 6.945], [0.426, 9.484, 7.528], [2.658, 6.43, 11.815], [2.584, 2.646, 5.818], [4.185, 0.449, 6.279], [9.515, 9.741, 5.341], [1.398, 5.663, 9.804], [2.039, 4.202, 7.844], [7.746, 1.691, 8.141], [10.298, 9.897, 12.3], [6.371, 1.012, 7.684], [2.375, 1.23, 9.576], [0.568, 9.525, 5.901], [8.644, 3.373, 13.791], [5.428, 5.45, 9.738], [1.282, 5.674, 11.416], [9.56, 9.828, 8.315], [6.071, 10.074, 10.424], [1.297, 8.131, 5.404], [8.634, 6.299, 10.093], [3.728, 0.407, 9.853], [8.597, 4.931, 5.704], [8.326, 8.158, 12.144], [7.454, 1.887, 9.73], [2.242, 2.836, 11.991], [0.085, 3.268, 6.316], [7.983, 5.575, 12.5], [6.033, 6.849, 10.2], [8.351, 9.051, 7.56], [9.152, 0.88, 8.145], [5.559, 10.349, 6.937], [3.718, 3.276, 12.708], [10.444, 6.446, 11.914], [2.138, 6.81, 7.58], [1.036, 0.532, 10.124], [9.745, 9.276, 9.817], [5.787, 1.921, 11.698], [1.666, 1.651, 12.789], [9.245, 4.48, 8.288], [2.243, 1.184, 7.97], [7.773, 6.522, 7.655], [8.845, 6.641, 11.684], [3.022, 7.991, 11.521], [9.147, 3.828, 6.78], [1.614, 5.299, 5.521], [5.251, 3.38, 12.115], [8.038, 7.598, 5.318], [1.598, 0.23, 5.568], [6.657, 4.666, 8.915], [1.607, 3.85, 6.326], [4.051, 5.562, 8.838], [10.165, 6.702, 6.684], [6.602, 9.758, 5.797], [6.818, 0.963, 10.922], [1.216, 6.734, 6.244], [1.308, 4.19, 12.044], [3.89, 8.396, 12.76], [4.681, 9.647, 9.694], [2.69, 1.112, 6.401], [7.589, 4.609, 13.77], [1.624, 8.65, 11.037], [8.732, 9.694, 12.697], [3.953, 8.325, 10.207], [0.461, 9.725, 10.857], [8.066, 5.465, 8.835], [5.1, 4.396, 10.907], [7.97, 0.356, 11.836], [8.619, 6.443, 6.282], [5.19, 9.317, 8.169], [2.451, 5.576, 8.592], [8.099, 9.102, 5.948], [6.511, 4.036, 20.619], [5.041, 7.536, 22.006], [3.746, 2.289, 22.381], [7.751, 7.855, 16.582], [6.188, 9.286, 22.432], [8.574, 10.102, 14.23], [5.283, 8.244, 16.573], [9.041, 4.037, 20.429], [2.824, 3.873, 16.73], [7.628, 5.786, 20.91], [2.377, 2.289, 20.906], [10.661, 2.034, 15.417], [8.241, 5.746, 18.544], [10.607, 7.137, 17.082], [2.378, 9.288, 20.904], [6.706, 9.667, 15.943], [0.939, 2.286, 22.433], [6.355, 2.357, 16.92], [7.458, 5.476, 15.09], [3.747, 9.291, 22.379], [3.745, 5.792, 22.38], [5.041, 0.536, 22.009], [9.019, 3.849, 18.233], [10.297, 2.111, 18.378], [6.185, 6.363, 16.429], [4.984, 2.422, 18.462], [2.486, 2.336, 18.823], [8.21, 3.153, 16.511], [1.285, 2.504, 17.075], [3.791, 7.538, 20.422], [5.504, 0.327, 17.268], [6.186, 5.785, 22.432], [2.817, 9.418, 18.69], [8.996, 5.789, 22.385], [7.662, 2.142, 18.762], [8.704, 1.688, 15.004], [1.261, 4.039, 20.62], [7.762, 9.395, 18.818], [1.262, 7.538, 20.619], [0.94, 9.288, 22.432], [10.292, 7.538, 22.012], [4.798, 6.295, 14.881], [2.461, 9.407, 14.926], [8.991, 7.68, 18.146], [5.312, 5.756, 18.09], [3.678, 0.716, 18.277], [5.04, 4.035, 22.01], [9.041, 0.538, 20.427], [10.669, 4.332, 17.286], [8.998, 2.29, 22.386], [9.043, 7.537, 20.427], [4.045, 8.265, 14.856], [2.526, 5.615, 18.685], [7.629, 2.288, 20.912], [1.713, 5.106, 14.859], [10.321, 9.357, 18.242], [5.784, 9.251, 14.3], [3.791, 0.538, 20.423], [6.513, 0.538, 20.62], [10.294, 0.536, 22.01], [1.262, 0.538, 20.616], [2.376, 5.789, 20.906], [9.217, 0.43, 18.419], [6.188, 2.287, 22.436], [7.629, 9.287, 20.909], [4.074, 4.26, 18.332], [6.515, 7.537, 20.618], [10.291, 4.037, 22.013], [8.997, 9.29, 22.384], [1.565, 5.784, 16.769], [3.789, 4.038, 20.425], [0.938, 5.788, 22.434], [6.072, 4.024, 13.342], [5.873, 7.908, 11.975], [3.8, 4.432, 14.757], [6.483, 0.306, 18.822], [2.821, 7.308, 16.467], [6.864, 7.942, 8.872], [6.638, 1.42, 15.18], [5.372, 3.978, 16.332], [1.572, 9.043, 16.899], [3.873, 7.44, 18.437], [1.738, 0.418, 14.113], [8.397, 0.394, 16.632], [10.787, 3.862, 14.288], [2.334, 0.789, 16.796]]}, "notes_on_the_results": {"known_limit": "Where our DFT code holds a lanthanide's 4f shell in the core, it uses pslibrary's PAW files with an added f projector. That projector was set by agreement with VASP, so a repeat in VASP isn't wholly independent. "}, "run_times": ["melt and quench of 2 cells with the learned potential PET-MAD, 64 runs (158 atoms): 2,567 to 4,824 s each on 4 vCPUs (AMD EPYC, Intel Xeon).", "r²SCAN relaxation in our DFT code, 128 runs (158 atoms): 110 to 700 s each on 16 vCPUs (AMD EPYC, Intel Xeon).", "HSE06 single point in our DFT code, 4 runs (158 atoms): 462 to 659 s each on 16 vCPUs (AMD EPYC)."]}